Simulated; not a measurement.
{"property": "how strain changes a hop's barrier", "host": "wurtzite BeO", "formula": "BeO", "defect": "an interstitial Sb", "symbol": "Sb_i", "method": "Plane-wave PAW DFT, in a supercell of 224 sites with one k-point away from Γ, Gaussian smearing of 0.01 eV and no symmetry, at 0 K and without vibrations, dispersion or spin–orbit coupling. The starts are the lowest form and the highest saddle of the lowest path for long-range travel that a search with elastic bands had found in r²SCAN, without strain and with an older build. r²SCAN relaxed the atoms to 0.005 eV/Å without strain, and to 0.01 at each strain of the series. The saddle, to twice those forces, came from a minimum-mode search that tested its curvature and order once but not its ends, and was mostly followed by relaxations across that mode and our own Newton steps along it. HSE06 and PBEsol each moved the atoms again, without strain. Each method has its own lattice and elastic constants, and its cutoff's middle is 570 eV in r²SCAN, 510 eV in HSE06 and 510 eV in PBEsol. Each relaxed cell was searched for lower electronic states. A strained one starts from the unstrained structure and magnetic order, so another form may come lower under strain. Dipoles come from the stress less the perfect supercell's, averaged over the defect's own symmetry. Charged formation energies have Kumagai and Oba's correction, with r²SCAN's static permittivity and its slope in the strain. Their dipoles take the band edge's own slope, in place of the program's estimated offset. A barrier is a plain difference of energies.", "known_error": "This kind missed its check against measurements. The main methods missed five measured migration volumes, all small, by 93% of their mean size on average. Only one was in a host with a gap, germanium, where r²SCAN has the right sign but over twice the size. No saddle's anisotropy was checked. A migration volume can depend on the supercell's size, mostly in oxides and Ge. In r²SCAN a larger supercell changed 13 of 77 migration volumes by over 10% and 0.5 Å³, with a median of 19% among those. Ten of them were among the 32 in oxides, and two among the five in Ge.", "definitions": "Strain and stress are positive in tension. The conventional cell's a lies along x and its b in the plane of x and y, and tensors are listed as xx, yy, zz, yz, xz and xy. The elastic dipole is minus the formation energy's slope in the strain, with the atoms' chemical potentials fixed. The relaxation volume is that energy's slope in the pressure, where 1 Å³ is 6.24 meV/GPa. It's the crystal's change of volume at a fixed number of sites. An atom's listed neighbours are only its nearest, and may leave out bonds that are over about a tenth longer. A charged defect's values depend on where its electrons go, and have the Fermi level tied to the valence band's top unless they name the conduction band. Where a strain splits either edge, dipoles and slopes take its mean. The barrier is the saddle's energy over the lowest form's, which needn't lie beside it, and leaves out the defect's formation. The migration dipole is the saddle's less the mean over the lowest form's orientations, and a positive migration volume means that pressure raises the barrier. Under biaxial strain the crystal is a film on the named plane with a free face, and under uniaxial stress a bar along the named direction with free sides, both by linear elasticity. Slopes are for the printed orientation under each equivalent plane or direction. The series takes at each sign the one that lowers the energy most, as if the defect could turn, and does so for the form and the saddle separately, so it gives the easiest copy of this hop, which needn't be enough for long-range travel. The barrier's slopes hold only while a strain splits the lowest form's orientations by less than kT.", "notes": ["Another form lay within 0.15 eV of the lowest, and could fall below it under strain.", "Another path's top lay within 0.15 eV of this saddle, and could come lower under strain.", "This charge needn't be the stable one at a given Fermi level.", "Without strain, one such path runs only within one plane, or any equivalent one, and the search found none as low that spreads further.", "At a biaxial strain of +1% in r²SCAN, the saddle may have changed its form, as an atom moved 0.18 Å and its energy is 16 meV lower than the stresses account for."], "host_crystal": {"space_group": "P6_3mc", "a_b_c_Å": {"r²SCAN": [2.691, 2.691, 4.371], "HSE06": [2.684, 2.684, 4.357], "PBEsol": [2.692, 2.692, 4.371]}, "volume_per_atom_Å3": {"r²SCAN": 6.85, "HSE06": 6.8, "PBEsol": 6.86}, "bulk_modulus_GPa": {"r²SCAN": 225, "HSE06": 228, "PBEsol": 217}, "elastic_constants_in_r²SCAN_GPa": {"C11": 462, "C12": 125, "C13": 87, "C33": 501, "C44": 149, "C66": 168}, "band_gap_eV": {"r²SCAN": 8.56, "HSE06": 9.65, "PBEsol": 7.52}, "gap_under_pressure_meV_per_GPa": {"r²SCAN": 49.3, "HSE06": 50.0, "PBEsol": 48.1}}, "lowest_form": {"charge": -1, "net_spin_μB": 0, "structure_in_r²SCAN": {"point_group_within_0.1_Å": "m", "in_words": "One Sb lies between the sites, with 1 O at 2.03 Å, 2 Be at 2.11 to 2.13 Å, 1 O at 2.23 Å and 2 Be at 2.57 Å. One Be lies between the sites, with 3 O at 1.62 to 1.73 Å, 2 Be at 2.10 Å and 1 Sb at 2.11 Å. One O lies between the sites, with 3 Be at 1.54 to 1.68 Å and 1 Sb at 2.03 Å. A site of Be, which in the perfect crystal has 4 neighbours at a mean 1.65 Å, is empty, with 3 O at 2.07 to 2.16 Å from its middle. A site of O, which in the perfect crystal has 4 neighbours at a mean 1.65 Å, is empty, with 2 Be at 1.94 Å and 1 Be at 2.13 Å from its middle. The host's other largest moves are O by 0.51 Å, Be by 0.49 Å, O by 0.48 Å and O by 0.47 Å.", "nearest_atoms_Å": ["Be 0.38 -0.22 -1.77", "O 0.50 -0.29 1.68", "Sb -0.55 0.32 0.05", "Be -0.07 -1.71 1.55", "Be 1.45 0.92 1.55", "O 1.55 0.90 -1.64", "O -0.01 -1.79 -1.65", "Be -0.07 0.04 3.23", "O -0.12 0.07 -3.39", "Be 1.38 0.97 -3.18", "Be -0.15 -1.68 -3.19", "Be -1.93 1.11 1.47", "O -1.93 1.12 -1.50"]}, "Bader_charges_and_volumes_in_r²SCAN": "Sb -0.68 e and 21.4 Å³; Be +1.71 e and 1.5 Å³; O -1.67 e and 10.0 Å³; the perfect host's Be +1.76 e and 1.4 Å³; the perfect host's O -1.76 e and 12.3 Å³", "elastic_dipole_eV": {"r²SCAN": [62.1, 53.0, 38.8, 2.7, -4.6, -7.9], "HSE06": [62.0, 52.7, 39.1, 2.6, -4.5, -8.1], "PBEsol": [57.5, 50.2, 36.1, 2.4, -4.2, -6.4]}, "relaxation_volume_Å3": {"r²SCAN": 36.6, "HSE06": 36.1, "PBEsol": 35.3}, "relaxation_volume_with_the_Fermi_level_at_the_conduction_band_Å3": {"r²SCAN": 28.7, "HSE06": 28.0, "PBEsol": 27.6}}, "saddle": {"charge": -1, "net_spin_μB": 0, "structure_in_r²SCAN": {"point_group_within_0.1_Å": "1", "in_words": "One Sb lies between the sites, with 1 Be at 2.06 Å, 2 O at 2.10 Å and 3 Be at 2.23 to 2.25 Å. One Be lies between the sites, with 3 O at 1.62 to 1.71 Å, 2 Be at 2.04 to 2.05 Å and 1 Sb at 2.06 Å. One O lies between the sites, with 2 Be at 1.48 to 1.56 Å and 1 Sb at 2.10 Å. A site of Be, which in the perfect crystal has 4 neighbours at a mean 1.65 Å, is empty, with 3 O at 2.04 to 2.14 Å from its middle. A site of O, which in the perfect crystal has 4 neighbours at a mean 1.65 Å, is empty, with 1 Be at 1.78 Å and 2 Be at 1.94 to 1.96 Å from its middle. The host's other largest moves are O by 0.51 Å, O by 0.45 Å, O by 0.44 Å and O by 0.39 Å.", "nearest_atoms_Å": ["Be 1.25 -0.78 -0.57", "Sb -0.07 0.00 0.81", "O -1.23 0.92 -0.69", "Be -0.73 0.43 -1.98", "Be -0.73 2.07 0.26", "O 2.40 0.33 -0.32", "O 0.86 -2.33 -0.30", "O 0.78 -0.49 -2.19", "Be -2.21 -0.61 0.68", "Be 0.71 -2.25 -1.88", "Be 2.25 0.43 -1.89", "O 0.83 -0.56 2.62", "Be -0.92 0.48 2.83", "O -0.76 2.06 2.47"]}, "Bader_charges_and_volumes_in_r²SCAN": "Sb -0.77 e and 21.3 Å³; Be +1.69 e and 1.4 Å³; O -1.64 e and 10.3 Å³", "elastic_dipole_eV": {"r²SCAN": [53.4, 52.8, 55.2, 3.9, -14.0, -4.9], "HSE06": [53.4, 52.6, 54.9, 3.9, -14.0, -5.1], "PBEsol": [49.4, 49.6, 48.7, 4.2, -13.2, -4.4]}, "relaxation_volume_Å3": {"r²SCAN": 38.4, "HSE06": 37.7, "PBEsol": 36.3}, "relaxation_volume_with_the_Fermi_level_at_the_conduction_band_Å3": {"r²SCAN": 30.5, "HSE06": 29.7, "PBEsol": 28.6}}, "hop": {"largest_moves_between_its_ends": "Sb by (-0.8, 0.5, -1.0) Å, O by (-0.7, 0.4, -0.9) Å and O by (-0.7, 0.4, -0.6) Å", "barrier_eV": {"r²SCAN": 1.27, "HSE06": 1.3, "PBEsol": 1.23}, "migration_dipole_eV": {"r²SCAN": [-4.2, -4.7, 16.5, 3.9, -14.0, -4.9], "HSE06": [-4.0, -4.7, 15.9, 3.9, -14.0, -5.1], "PBEsol": [-4.5, -4.3, 12.6, 4.2, -13.2, -4.4]}, "migration_volume_Å3": {"r²SCAN": 1.8, "HSE06": 1.7, "PBEsol": 0.9}, "slopes_of_the_barrier": {"meV_per_%_of_biaxial_strain": {"(0 0 1)": {"r²SCAN": 146, "HSE06": 144, "PBEsol": 135}}, "meV_per_%_of_strain_under_uniaxial_stress": {"[1 0 0]": {"r²SCAN": 51, "HSE06": 49, "PBEsol": 51}, "[1 1 0]": {"r²SCAN": 110, "HSE06": 111, "PBEsol": 98}, "[0 1 0]": {"r²SCAN": 3, "HSE06": 2, "PBEsol": 1}}}, "classical_rates_with_an_assumed_prefactor_of_1e13_per_s": {"at_400_°C": {"log10_of_hops_per_s": {"r²SCAN": 3.5, "HSE06": 3.3, "PBEsol": 3.8}, "factor_at_1_GPa_of_pressure": {"r²SCAN": 0.82, "HSE06": 0.83, "PBEsol": 0.9}, "range_of_the_methods_in_decades": 0.5}}}, "agreement_of_the_methods": "Each of the defect's volumes and slopes has 3 methods. Of the 8 that aren't close to zero, they agree on every sign, and their range is a median 6% of the largest size.", "series_in_r²SCAN": {"hydrostatic_pressure": {"volume_change_%": [-1.5, 0.0, 1.5], "pressure_GPa": [3.47, 0.0, -3.27], "lowest_form": {"mean_distance_from_Sb_to_its_2_nearest_O_Å": [2.121, 2.127, 2.133]}, "saddle": {"mean_distance_from_Sb_to_its_4_nearest_Be_Å": [2.186, 2.196, 2.206]}, "barrier_eV": [1.305, 1.273, 1.232]}, "biaxial_strain_on_(0 0 1)": {"strain_%": [-2.0, -1.0, 0.0, 1.0, 2.0], "stress_GPa": [-12.19, -5.82, 0.0, 5.32, 10.16], "volume_change_per_unit_strain": 1.65, "lowest_form": {"mean_distance_from_Sb_to_its_2_nearest_O_Å": [2.118, 2.122, 2.127, 2.133, 2.14]}, "saddle": {"mean_distance_from_Sb_to_its_4_nearest_Be_Å": [2.186, 2.195, 2.196, 2.196, 2.199]}, "barrier_eV": [0.837, 1.089, 1.273, 1.388, 1.51]}, "uniaxial_stress_along_[1 0 0]_unless_another_is_named": {"strain_%": [-1.0, 0.0, 1.0], "stress_GPa": [-4.33, 0.0, 4.08], "volume_change_per_unit_strain": 0.62, "lowest_form": {"direction": ["[1 1 0]", null, "[1 0 0]"], "mean_distance_from_Sb_to_its_2_nearest_O_Å": [2.117, 2.127, 2.125]}, "saddle": {"direction": ["[1 1 0]", null, "[0 1 0]"], "mean_distance_from_Sb_to_its_4_nearest_Be_Å": [2.194, 2.196, 2.196]}, "barrier_eV": [1.276, 1.273, 1.328]}}, "run_times": ["r²SCAN relaxation and search for lower states of the perfect supercell, in the DFT code (224 atoms): 176 s on 8 vCPUs (AMD EPYC).", "r²SCAN relaxation and search for lower states, in the DFT code (225 atoms): 164 s on 8 vCPUs (AMD EPYC 9755).", "r²SCAN relaxations and searches for lower states under strain of the perfect supercell, in the DFT code, 5 runs (224 atoms): 192 to 613 s each on 8 vCPUs (AMD EPYC).", "r²SCAN relaxations and searches for lower states under strain, in the DFT code (225 atoms): 1,171 s on 8 vCPUs (AMD EPYC 9755).", "r²SCAN saddle search and search for lower states, in the DFT code (225 atoms): 721 s on 8 vCPUs (AMD EPYC 9755).", "r²SCAN saddle searches and searches for lower states under strain, in the DFT code (225 atoms): 3,348 s on 8 vCPUs (AMD EPYC 9755).", "HSE06 relaxation and search for lower states of the perfect supercell, in the DFT code (224 atoms): 24 s on one H200.", "HSE06 relaxation and search for lower states, in the DFT code (225 atoms): 28 s on one H100.", "HSE06 saddle search and search for lower states, in the DFT code (225 atoms): 28 s on one H100.", "PBEsol relaxation and search for lower states of the perfect supercell, in the DFT code (224 atoms): 72 s on 8 vCPUs (AMD EPYC).", "PBEsol relaxation and search for lower states, in the DFT code (225 atoms): 111 s on 8 vCPUs (AMD EPYC 9755).", "PBEsol saddle search and search for lower states, in the DFT code (225 atoms): 731 s on 8 vCPUs (AMD EPYC 9755)."]}